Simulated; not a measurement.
{"material": "amorphous SiO₂/largely crystalline HfO₂ with an oxide layer of 50% Gd and 50% La, at 10.9×10¹⁴ cations/cm²", "family": "thinner and thicker dipole layers between amorphous silica and largely crystalline hafnia", "design": {"dopant": "Gd", "codopant": "La", "share": 50, "cations": 12}, "added_cations_1e14_per_cm2": {"Gd": 5.44, "La": 5.44}, "method": "Learned potentials made this structure. NEP89 quenched the two films, and PET-MAD relaxed them, and then, with every mass set to 25 u, melted the middle of the stack at 5000 K, held it at 3200 K for 4.5 ps, cooled it to 1400 K in 9 ps and then to 100 K, and relaxed it. r²SCAN in VASP at 420 eV (PAW, Γ point, dipole correction) then relaxed it for up to 12 steps, towards 0.12 eV/Å. Atoms tagged 0 stayed where the potentials put them, and those tagged 2 moved as one body. A threshold shift is the vacuum step of a blank, which is the same stack with a layer of HfO₂, less this stack's. The learned potential is poor for open 4f shells, so it melted Y in place of Gd, and only the DFT relaxation tells the two apart. There Gd is trivalent, with its 4f electrons held in the core, so their levels are left out of the gap. Our DFT code has no PAW file of Eu, Gd or Yb with 4f in the core, so VASP calculated these cells. The undoped ones are our DFT code's. The blank's layer has as many cations as this one. What HSE06 adds to the blank is taken from a blank with eight. No cell was tested for whether bonds still join the silica to the hafnia.", "check_against_measurements": "At this dose the method failed its check. With La, Al and Y, mean shifts from the blank were 0.37 V off, where predicting no shift gives 0.29, though the three came out in the measured order. From the stack with no layer, which wasn't the check's zero, they were 0.20 V off. The measured values were interpolated or scaled from other doses, and the other elements and quantities are unchecked at this one. Measured with Gd alone, in other stacks: about −0.35 V from a cap of unknown dose, though +0.11 V without the gate's silicon overlayer (Caraveo-Frescas et al., Applied Physics Letters, 2012). Measured with La alone, in other stacks: −55 mV for each 10¹⁴/cm² (Suarez-Segovia et al., IEEE Electron Device Letters), and −0.35 V from a cap of unknown dose (Sato et al., VLSI Symposium 2008).", "limits": "There is no silicon channel, gate metal or fixed charge, and the layer was put at the interface by hand. The potentials have no explicit long-range electrostatics. PET-MAD's energies favour large dipoles more than r²SCAN's do, so it probably exaggerates differences between layers. The slab's free faces can set its gap. The melt's height is fixed by an assumed volume for each oxide, which the added thickness mostly repeats.", "note": "This is one small glass. Its step scatters from glass to glass by 0.6 to 1.2 V, depending on the layer, so only the mean of many is a prediction. A state's shares are of its weight inside VASP's PAW spheres, and another division would give other shares.", "zero_of_the_shifts": "The blank only adds HfO₂ to HfO₂, which should shift nothing, yet its vacuum step lies 0.41 ± 0.05 V from that of the stack with no layer, for an unknown cause. So the zero of these shifts is unsure by about that much, and those from the blank were mostly more negative than the measured ones.", "threshold_shift_of_all_cells_V": {"mean": -0.717, "standard_error": 0.077, "cells": 127, "mean_from_the_stack_with_no_layer": -0.307}, "r2SCAN": {"vacuum_step_hafnia_less_silica_eV": -0.325, "slab_gap_eV": 4.253, "highest_filled_state_shares": {"Si": 0.0, "O": 0.95, "Hf": 0.05, "La": 0.0, "Gd": 0.0}, "lowest_empty_state_shares": {"Si": 0.03, "O": 0.21, "Hf": 0.18, "La": 0.39, "Gd": 0.2}, "threshold_shift_V": -1.903, "largest_force_left_eV_per_angstrom": 0.355, "dopants": {"Gd": {"effective_coordination_number": 5.6, "oxygen_bond_angstrom": 2.305, "share_of_its_oxygens_on_Si": 0.45, "share_of_its_oxygens_on_Hf": 0.58}, "La": {"effective_coordination_number": 4.75, "oxygen_bond_angstrom": 2.399, "share_of_its_oxygens_on_Si": 0.52, "share_of_its_oxygens_on_Hf": 0.44}}, "Si_O_Si_bridges": 38, "oxygens_on_one_Si": 20, "O_O_bonds": 0}, "structure_from_the_learned_potentials": {"cell_angstrom": [10.5, 10.5, 31.0], "elements": "Si O O O O O O Si O Si O O Si O Si Si O O O O O O O Si O Si Si Si O Si O O Si O Si O O O Si Si O O O O O O Si Si O O O O O O Si Si O O O O O Si Si O O O O Si O Si O Si O Hf Hf O Hf Hf Hf O O Hf Hf O O Hf Hf O Hf O O O O O O O Hf O Hf Hf O O O Hf O O O O O O Hf O O Hf O O O Hf O O O Hf O O O Hf O Hf O O O O O O O Hf Hf O Hf Hf O O O O O O La O Gd O O O Gd La Gd Gd La O O O O Gd O O O O La O O Gd La La O O", "tags": "000101010101000101100110101010011100000101101001111000110010110010111110122221212221221211212122211112212211221111111222222112211121212112212111111111111111111111111111111111", "positions_angstrom": [[4.192, 7.309, 6.29], [10.113, 2.678, 6.966], [5.676, 0.878, 5.168], [4.169, 4.466, 12.005], [7.445, 2.252, 6.673], [4.201, 9.841, 12.281], [2.158, 2.069, 6.444], [4.348, 8.241, 11.867], [2.629, 6.923, 6.062], [4.701, 0.271, 13.521], [1.363, 6.406, 8.39], [3.906, 3.426, 9.688], [7.486, 5.762, 8.624], [6.693, 7.176, 8.511], [5.198, 10.013, 5.987], [8.787, 0.247, 9.784], [8.448, 8.192, 6.423], [7.731, 5.308, 10.196], [8.815, 3.474, 11.757], [10.499, 6.681, 6.022], [5.989, 3.708, 5.3], [2.156, 2.036, 11.126], [10.327, 4.967, 10.149], [3.377, 1.341, 7.24], [3.826, 1.596, 13.602], [1.363, 6.176, 6.762], [9.931, 9.173, 14.135], [5.959, 2.256, 6.05], [8.47, 9.455, 13.44], [1.162, 3.162, 7.126], [6.44, 9.789, 7.008], [0.363, 2.82, 13.578], [0.967, 6.096, 9.881], [10.32, 0.059, 10.175], [8.837, 1.728, 7.27], [5.156, 6.067, 5.93], [8.263, 9.516, 8.826], [6.666, 4.734, 7.67], [5.213, 7.354, 9.128], [1.645, 5.186, 15.309], [4.788, 8.552, 5.384], [6.288, 0.466, 13.283], [4.816, 5.899, 9.803], [4.737, 2.256, 7.15], [7.874, 0.289, 11.149], [1.644, 3.34, 8.681], [6.424, 5.077, 6.076], [7.808, 0.278, 12.771], [9.249, 5.904, 12.461], [4.368, 9.898, 17.658], [4.423, 9.907, 14.927], [8.926, 6.031, 7.941], [8.643, 1.626, 8.878], [3.774, 10.405, 6.656], [4.325, 0.326, 16.337], [9.287, 2.959, 13.26], [4.245, 7.67, 7.887], [7.83, 5.786, 5.575], [5.014, 8.385, 10.351], [1.404, 4.589, 6.439], [9.981, 7.55, 14.499], [9.069, 4.966, 11.14], [8.938, 6.659, 6.43], [8.978, 0.225, 6.658], [10.315, 9.996, 15.427], [2.813, 1.052, 8.737], [2.272, 5.4, 10.601], [2.596, 2.453, 9.647], [0.593, 9.287, 12.974], [3.798, 4.841, 10.481], [5.156, 7.294, 12.867], [8.029, 9.513, 7.216], [7.801, 9.863, 22.118], [9.619, 1.57, 25.406], [4.371, 9.403, 24.305], [0.872, 7.964, 25.829], [6.12, 1.568, 25.406], [9.899, 4.697, 17.964], [9.619, 6.819, 25.405], [7.067, 6.485, 14.554], [2.621, 8.287, 24.012], [7.869, 9.406, 24.308], [2.62, 6.816, 25.402], [2.252, 8.948, 19.634], [0.867, 5.524, 25.771], [0.87, 4.153, 24.303], [9.784, 5.778, 21.75], [7.865, 5.526, 25.778], [2.584, 8.462, 21.492], [8.66, 0.342, 17.763], [7.871, 2.718, 25.832], [4.34, 9.472, 22.122], [6.12, 3.039, 24.016], [6.265, 7.357, 19.883], [7.871, 7.968, 25.832], [4.369, 7.964, 25.831], [7.869, 4.156, 24.306], [9.332, 4.966, 19.938], [8.849, 5.875, 14.874], [5.802, 0.339, 21.577], [1.102, 6.821, 21.436], [2.62, 3.036, 24.011], [4.368, 2.715, 25.83], [6.797, 6.606, 18.127], [7.865, 0.277, 25.78], [9.608, 0.317, 23.821], [4.12, 1.237, 20.549], [2.572, 6.309, 16.04], [0.872, 2.715, 25.83], [2.616, 0.312, 23.82], [10.052, 0.283, 21.633], [8.491, 7.808, 18.59], [8.371, 3.082, 18.429], [4.622, 3.168, 20.264], [8.209, 7.069, 21.708], [8.932, 1.735, 20.686], [0.857, 1.108, 20.355], [0.871, 9.403, 24.304], [9.619, 8.291, 24.017], [6.115, 0.316, 23.82], [0.867, 0.274, 25.773], [4.37, 4.154, 24.303], [2.617, 5.562, 23.819], [6.322, 2.264, 21.147], [6.501, 10.042, 19.887], [6.12, 6.816, 25.405], [6.114, 5.565, 23.819], [7.885, 8.578, 20.463], [9.675, 9.513, 20.136], [3.788, 6.829, 21.465], [4.37, 0.273, 25.776], [0.817, 0.235, 17.88], [6.121, 8.289, 24.017], [2.884, 4.31, 19.958], [9.608, 5.566, 23.819], [9.857, 1.452, 18.824], [7.862, 3.422, 20.424], [9.62, 3.04, 24.017], [2.62, 1.567, 25.403], [2.507, 5.258, 21.674], [4.37, 5.522, 25.775], [0.957, 9.464, 22.244], [8.021, 4.442, 22.159], [0.758, 4.343, 22.199], [0.398, 2.946, 17.795], [5.76, 1.125, 16.362], [6.116, 3.467, 16.622], [6.36, 8.024, 16.861], [2.978, 4.808, 17.823], [1.735, 5.353, 13.698], [8.438, 3.95, 14.275], [4.438, 3.074, 18.241], [2.592, 3.273, 13.097], [0.222, 8.491, 18.22], [2.722, 0.476, 18.968], [5.968, 6.027, 21.626], [1.704, 9.983, 11.007], [5.126, 5.651, 17.364], [4.365, 4.272, 22.099], [0.082, 5.13, 15.836], [0.906, 5.922, 18.29], [6.722, 10.023, 17.705], [8.642, 1.495, 13.428], [0.528, 7.457, 10.585], [5.244, 4.497, 14.753], [2.976, 1.158, 16.496], [4.834, 7.063, 15.37], [2.791, 7.872, 11.807], [2.304, 3.745, 15.686], [0.877, 7.077, 12.672], [0.866, 1.546, 15.844], [6.255, 5.05, 12.9], [8.21, 5.479, 16.924], [6.217, 4.58, 19.874]]}, "structure_after_r2SCAN": {"cell_angstrom": [10.5, 10.5, 31.0], "elements": "Si O O O O O O Si O Si O O Si O Si Si O O O O O O O Si O Si Si Si O Si O O Si O Si O O O Si Si O O O O O O Si Si O O O O O O Si Si O O O O O Si Si O O O O Si O Si O Si O Hf Hf O Hf Hf Hf O O Hf Hf O O Hf Hf O Hf O O O O O O O Hf O Hf Hf O O O Hf O O O O O O Hf O O Hf O O O Hf O O O Hf O O O Hf O Hf O O O O O O O Hf Hf O Hf Hf O O O O O O La O Gd O O O Gd La Gd Gd La O O O O Gd O O O O La O O Gd La La O O", "tags": "000101010101000101100110101010011100000101101001111000110010110010111110122221212221221211212122211112212211221111111222222112211121212112212111111111111111111111111111111111", "positions_angstrom": [[4.192, 7.309, 6.29], [10.113, 2.678, 6.966], [5.676, 0.878, 5.168], [4.314, 4.49, 11.978], [7.445, 2.252, 6.673], [4.277, 9.87, 12.325], [2.158, 2.069, 6.444], [4.4, 8.281, 11.892], [2.629, 6.923, 6.062], [4.78, 0.38, 13.496], [1.363, 6.406, 8.39], [3.923, 3.412, 9.677], [7.486, 5.762, 8.624], [6.693, 7.176, 8.511], [5.198, 10.013, 5.987], [8.848, 0.246, 9.763], [8.448, 8.192, 6.423], [7.768, 5.343, 10.194], [8.815, 3.622, 11.866], [10.499, 6.681, 6.022], [5.989, 3.708, 5.3], [2.158, 2.045, 11.117], [10.38, 5.005, 10.21], [3.377, 1.341, 7.24], [3.839, 1.651, 13.575], [1.363, 6.176, 6.762], [10.044, 9.387, 14.128], [5.959, 2.256, 6.05], [8.523, 9.649, 13.556], [1.162, 3.162, 7.126], [6.44, 9.789, 7.008], [0.431, 2.949, 13.592], [1.033, 6.108, 9.898], [10.405, 0.05, 10.012], [8.837, 1.728, 7.27], [5.156, 6.067, 5.93], [8.263, 9.516, 8.826], [6.666, 4.734, 7.67], [5.213, 7.354, 9.128], [1.913, 5.365, 15.238], [4.788, 8.552, 5.384], [6.334, 0.644, 13.161], [4.851, 5.88, 9.74], [4.737, 2.256, 7.15], [8.04, 0.353, 11.18], [1.644, 3.34, 8.681], [6.424, 5.077, 6.076], [7.888, 0.434, 12.794], [9.271, 6.056, 12.449], [4.797, 10.196, 17.685], [4.663, 10.101, 14.97], [8.926, 6.031, 7.941], [8.643, 1.626, 8.878], [3.774, 10.405, 6.656], [4.678, 0.59, 16.348], [9.35, 3.111, 13.354], [4.245, 7.67, 7.887], [7.83, 5.786, 5.575], [5.049, 8.376, 10.362], [1.404, 4.589, 6.439], [10.061, 7.772, 14.528], [9.096, 5.069, 11.167], [8.938, 6.659, 6.43], [8.978, 0.225, 6.658], [10.572, 10.256, 15.336], [2.813, 1.052, 8.737], [2.347, 5.394, 10.588], [2.6, 2.462, 9.646], [0.603, 9.442, 12.869], [3.876, 4.833, 10.473], [5.213, 7.355, 12.911], [8.029, 9.513, 7.216], [8.283, 10.27, 22.102], [10.107, 2.012, 25.378], [4.859, 9.846, 24.277], [1.36, 8.407, 25.801], [6.608, 2.01, 25.378], [10.337, 4.985, 17.958], [10.107, 7.262, 25.377], [7.223, 6.591, 14.624], [3.109, 8.729, 23.984], [8.357, 9.848, 24.28], [3.108, 7.258, 25.374], [2.763, 9.364, 19.685], [1.355, 5.966, 25.744], [1.358, 4.595, 24.275], [10.262, 6.188, 21.725], [8.353, 5.968, 25.75], [3.084, 8.885, 21.536], [9.042, 0.9, 17.601], [8.359, 3.161, 25.804], [4.831, 9.903, 22.112], [6.608, 3.481, 23.989], [6.681, 7.817, 19.881], [8.359, 8.41, 25.805], [4.857, 8.407, 25.803], [8.357, 4.598, 24.278], [9.809, 5.361, 19.925], [9.024, 6.077, 14.99], [6.279, 0.777, 21.559], [1.559, 7.235, 21.357], [3.108, 3.478, 23.983], [4.856, 3.158, 25.803], [7.171, 6.901, 18.196], [8.353, 0.719, 25.753], [10.096, 0.759, 23.793], [4.587, 1.684, 20.629], [2.918, 6.458, 15.909], [1.36, 3.157, 25.802], [3.104, 0.754, 23.792], [10.512, 0.685, 21.635], [8.902, 8.175, 18.601], [8.871, 3.461, 18.456], [5.114, 3.576, 20.262], [8.724, 7.495, 21.644], [9.409, 2.147, 20.699], [1.316, 1.495, 20.355], [1.359, 9.845, 24.276], [10.107, 8.733, 23.989], [6.603, 0.758, 23.793], [1.355, 0.716, 25.745], [4.858, 4.596, 24.276], [3.105, 6.004, 23.791], [6.811, 2.693, 21.107], [6.973, 10.494, 19.867], [6.608, 7.259, 25.377], [6.602, 6.007, 23.791], [8.319, 9.003, 20.433], [10.078, 10.002, 20.069], [4.251, 7.249, 21.496], [4.858, 0.716, 25.748], [1.198, 0.48, 17.906], [6.609, 8.732, 23.989], [3.378, 4.71, 19.937], [10.096, 6.008, 23.792], [10.272, 1.767, 18.832], [8.36, 3.825, 20.419], [10.108, 3.483, 23.989], [3.108, 2.009, 25.376], [2.987, 5.679, 21.64], [4.858, 5.965, 25.747], [1.414, 9.873, 22.221], [8.504, 4.862, 22.143], [1.251, 4.783, 22.184], [0.886, 3.252, 17.841], [6.106, 1.392, 16.268], [6.616, 3.702, 16.64], [6.771, 8.282, 16.884], [3.375, 5.009, 17.751], [1.88, 5.514, 13.628], [8.612, 4.13, 14.426], [4.879, 3.312, 18.263], [2.647, 3.374, 13.069], [0.77, 8.696, 18.424], [3.161, 0.936, 18.996], [6.449, 6.436, 21.612], [1.769, 10.013, 10.92], [5.519, 5.947, 17.366], [4.835, 4.686, 22.078], [0.37, 5.383, 15.831], [1.341, 6.226, 18.252], [7.186, 10.326, 17.641], [8.651, 1.674, 13.484], [0.601, 7.503, 10.539], [5.507, 4.476, 14.842], [3.326, 1.417, 16.533], [5.152, 7.396, 15.459], [2.84, 7.939, 11.774], [2.521, 3.889, 15.536], [0.89, 7.196, 12.661], [1.164, 1.719, 15.853], [6.37, 5.13, 12.997], [8.57, 5.785, 16.998], [6.728, 5.002, 19.804]]}, "run_times": ["melt and quench of 2 cells with the learned potential PET-MAD, 64 runs (174 atoms): 2,532 to 4,941 s each on 4 vCPUs (AMD EPYC, Intel Xeon).", "r²SCAN relaxation in VASP, 127 runs (174 atoms): 2,236 to 8,205 s each on 16 vCPUs (AMD EPYC, Intel Xeon).", "HSE06 single point in VASP, 4 runs (174 atoms): 1,864 to 2,504 s each on 16 vCPUs (AMD EPYC, Intel Xeon)."]}